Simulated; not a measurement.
{"formula": "SrMgF4", "space_group": "Cmc2_1", "property": "point defect", "of": {"defect": "Mg vacancy"}, "method": {"name": "r²SCAN supercell at one k-point, searched from several starting structures in PBEsol, corrected for its size, and set against HSE06's band edges", "program": "VASP 6.6.1, with our DFT code for the band edges and the permittivity, and pydefect 0.10.1 for the correction", "known_error": "This sort of defect wasn't checked systematically, but donors' levels deeper than 0.1 eV were 0.4 eV from measured ones on average, and anion vacancies' 0.6 eV; formation energies were 0.5 eV off for Schottky and Frenkel pairs, nearly all in halides, and a like calculation of neutral oxygen vacancies was 0.8 eV off."}, "notes": ["Charges from +4 to −2 were calculated, in a supercell of 72 atoms whose images lie 10.9 Å apart. There, at one mean-value k-point, away from Γ, VASP relaxed 49 defect structures with PBEsol, and then, with r²SCAN, the best at each charge that the defect held. A relaxation stops, often at its first step in the second functional, once it is predicted to gain under 4 meV more in the first or 8 meV in the second, and that gain is counted. One that runs out of steps may have up to 50 meV left. The size correction (after Kumagai and Oba) uses a static permittivity of 6.8 to 16.4 by axis.", "Only the nearest neighbours are listed, so longer bonds may be left out.", "The remaining notes are on the crystal's structure and ground state.", "The gap of a halide in r²SCAN is typically 25 to 35% too narrow, by our tests."], "caution": "Some of these results are doubtful; see the notes after them.", "values": {"stable_charges": null, "transition_levels": null, "formation_energy_with_fermi_level_at_valence_band_top_eV": null, "formation_energy_with_fermi_level_in_mid_gap_eV": null}, "structure": {"cell": {"a": 3.942, "b": 14.403, "c": 5.61}, "sites": [["Sr", "4a", 0, 0.1578, 0], ["Mg", "4a", 0, 0.4156, 0.0532], ["F", "4a", 0, 0.0844, 0.5743], ["F", "4a", 0, 0.2984, 0.2457], ["F", "4a", 0, 0.3384, 0.7684], ["F", "4a", 0, 0.4659, 0.3888]], "relaxed_in": "r²SCAN", "starting_structure": "a measured one from the Crystallography Open Database"}, "ground_state": {"method": "r²SCAN", "program": "our DFT code", "energy_above_hull_meV_per_atom": 18, "magnetic_order": "none"}, "notes_on_the_results": {"notes": ["The band edges are HSE06's, by our DFT code, 9.1 eV apart. Aligned by the mean electrostatic potential, HSE06's valence-band top lies 1.08 eV below r²SCAN's, and its conduction-band bottom 0.30 eV above r²SCAN's, whose gap is 7.75 eV with the supercell's settings. Unless it is said below, a deep level stays put while those edges move, so its depth changes by that edge's shift.", "The defect's levels aren't settled, since at a charge of +2 and 0 a run didn't finish or didn't settle.", "The study goes on without counting those runs of the defect, so none of the numbers below is settled. As the Fermi level rises through the gap, the defect's charge goes from +1 to −1, then −2. (+1/−1) isn't settled: it comes out 1.06 eV above the valence-band top and 8.06 eV below the conduction-band bottom, but would move towards the trapped hole's level by as much as that one is too deep, divided by its change of charge. The crossing (+1/−2) doesn't depend on that, and lies 1.93 eV above the valence-band top. (−1/−2) lies 3.66 eV above the valence-band top and 5.46 eV below the conduction-band bottom: its hole traps itself on a pair of F that were 3.18 Å apart. That comes from the closed shell's own orbital, counted from the band edge, which avoids the self-interaction that spreads such a carrier. This level moves with that edge, so HSE06's shift is no part of its depth.", "At a charge of −2, its 6 nearest F (at first 1.94 to 2.02 Å away) move by 0.2 to 0.5 Å outwards. At a charge of +1, with one unpaired electron and 95% of the atoms' spin on two F, one F atom nearby moves 2.4 Å, and then has 1 F at 1.68 Å, while one other F atom moves 1.2 Å. At a charge of −1 the defect has the trapped hole. It is shared by two F, which close from 3.18 to 1.98 Å and hold 51% and 44% of its orbital.", "Formation energy, not settled: −0.87 eV with the Fermi level in mid-gap (2.47 eV at the valence-band top and −10.00 eV at the conduction-band bottom), under the conditions of growth that favour the defect most, with a chemical potential, counted from the element at 0 K, of −9.33 eV for Mg, in equilibrium with F₂ gas at 1000 K and 1 bar and solid MgF₂ from the Materials Project. Under the conditions that favour it least, it costs 9.33 eV more. Where the energy is below zero, the defect would form until it had moved the Fermi level. These energies put the crystal 18 meV per atom above its competing phases of other formulas, which is within the functional's error, so it is taken as level with them, which narrows the chemical potentials' range or fixes them.", "At a charge of −1 the defect can capture an electron from the conduction-band bottom, which frees 5.46 eV. Its luminescence isn't settled, since its levels aren't, so these numbers are only for information. The atoms then move, by 12.6 amu^½ Å in mass-weighted distance, and give 3.07 eV to phonons, so the emission peaks at 2.39 eV. Of that relaxation, 0.72 eV is the correction for the cell's size, mostly for the ions' polarisation beyond it. The motion and its forces are only those within the cell. By the forces that set off that motion, the phonons' mean energy is 52 meV, and so the Huang–Rhys factor is 59. That makes the band 0.94 eV wide at half its height in the cold, and 1.08 eV at 300 K. The two states' parabolas cross 0.47 eV up, which is the classical barrier to capture without light. Any error in HSE06's gap passes into these energies.", "At a charge of +2 and 0 at least one starting structure didn't settle, or rearranged the whole cell, and is left out. At a charge of 0 or above, the vacancy's holes can bond the anions around it in many ways. So further starting structures brought those anions together, or moved one towards the empty site. The most promising new structures, if any, were also relaxed in r²SCAN, and count where it finds them clearly lower. A still lower one isn't ruled out.", "These further numbers aren't settled. A state at a charge of +3 isn't counted, since this method can't put a further, loosely held hole on the same footing as the trapped first one. If it is counted, then by r²SCAN's own states, at +4, +3, +2, +1, 0, −1 and −2, without the trapped one, (+3/+1) lies 0.64 eV above the valence-band top.", "Another form of this crystal is 2 meV per atom lower, so this one may be unstable to a distortion that this supercell can't hold."]}, "run_times": {"this_property": ["Our DFT code, r²SCAN single point (12 atoms, 60 k-points): 10 s on 4 vCPUs (AMD EPYC).", "Our DFT code, HSE06 single point with band energies (12 atoms, 36 k-points, bands at 3 k-points): 34 s on 16 vCPUs (AMD EPYC).", "Our DFT code, r²SCAN single point with band energies (12 atoms, 144 k-points, bands at 4 k-points): 12 s on 4 vCPUs (AMD EPYC).", "Our DFT code, r²SCAN DFPT Γ-point phonons, permittivity and Born charges with their ground state (12 atoms, 60 k-points, further k-points of its own for the field's response): 22 s on 16 vCPUs (AMD EPYC).", "pydefect, finite-size charge corrections, 49 runs: 2 to 3 s each on 4 vCPUs, summing to 1.9 min.", "Its runs, timed or not, include those on the perfect crystal, and any on an element, but not those behind its hull of competing phases."]}}